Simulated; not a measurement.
{"formula": "CaNiZnSi2", "space_group": "I-4m2", "property": "surface energy and work function", "of": {"face": "(1 0 1)", "terminations": ["Ca, with Ni at 0.93 Å beneath it as cut", "Zn, with Si at 0.49 Å beneath it as cut"]}, "method": {"name": "r²SCAN on a slab", "program": "dft", "known_error": "In our r²SCAN tests, work functions were 0.2 eV too low on average and up to 0.7 (37 faces of 16 crystals), and five elements' mean surface energies within 21% of measurement; compounds' are untested."}, "notes": ["The slab has no spin, so any moment that Ni would take up at the face is left out.", "The surface stress is rough: in our test on one face of a metal, it went from 0.8 to 1.9 N/m with the mesh and the thickness.", "The cut breaks 18.5 Ca–Si (3.07 Å), 13.8 Ca–Zn (3.21 Å), 9.2 Ni–Zn (2.83 Å), 4.6 Ca–Ni (3.21 Å), 4.6 Ni–Si (2.40 Å) and 4.6 Zn–Si (2.40 Å) bonds per nm², for the two new faces together.", "The slab's two sides differ, so its energy and stress are their means, and any pair of numbers is in the order of the terminations.", "The slab is bare and stoichiometric. A learned potential (PET-OMat) chose its cut and starting positions, from which r²SCAN relaxed it, with its middle held. A reconstruction may have been missed, and no other thickness was tried."], "values": {"mean_surface_energy_J_per_m2": 1.28, "work_function_eV": [2.14, 4.55], "mean_tensile_surface_stress_averaged_over_directions_N_per_m": 0.5, "outer_atoms_move_out_from_slab_middle_A": [{"Ca": -0.16}, {"Zn": -0.26}]}, "structure": {"cell": {"a": 4.008, "c": 10.046}, "sites": [["Ca", "2a", 0, 0, 0], ["Ni", "2c", 0, 0.5, 0.25], ["Zn", "2d", 0, 0.5, 0.75], ["Si", "4e", 0, 0, 0.3814]], "relaxed_in": "r²SCAN", "starting_structure": "a calculated one from the Open Quantum Materials Database", "slab": {"atoms": 20, "thickness_A": 14.9, "surface_cell": {"a": 4.01, "b": 5.77, "gamma": 110.3}}}, "ground_state": {"method": "r²SCAN", "program": "dft", "energy_above_hull_meV_per_atom": 31, "magnetic_order": "none"}, "notes_on_the_results": {"notes": ["Another cut of this face gives 1.3 J/m², as the mean of its two sides."]}, "run_times": {"this_property": ["The learned potential PET-OMat, first guess at the structure, which DFT may not use (5 atoms): 10 s on 4 vCPUs (AMD EPYC).", "The learned potential PET-OMat, screening and relaxations of candidate slabs, 3 runs (at most 112 atoms): from 36 s (1 face) to 3.4 min (13 faces) on 16 vCPUs (AMD EPYC), summing to 4.6 min.", "r²SCAN relaxation in a fixed cell, 7 runs (cell with vacuum): from 28 s (15 atoms, 81 k-points, 4 steps) to 2.0 min (40 atoms, 35 k-points, 5 steps) on 16 vCPUs (Intel Xeon), summing to 7.7 min.", "r²SCAN single point, 10 runs: from 36 s (15 atoms, 196 k-points, cell with vacuum) to 2.9 min (40 atoms, 70 k-points, cell with vacuum) on 16 vCPUs (Intel Xeon), summing to 12 min.", "r²SCAN single point, 3 runs (5 atoms): from 72 s (3,528 k-points) to 2.4 min (2,700 k-points) on 4 vCPUs (Intel Xeon), summing to 4.8 min.", "Together these used 6.8 vCPU-hours.", "These runs were for 7 cuts of its faces together."]}}